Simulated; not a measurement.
{"step": "HI* + O* → OH* + I*", "face": "TaSi₂(10-12)", "about": "Part of a network of reactions for the thermal atomic layer deposition of TaSi2 on itself. The slab was cut from the crystal at rev-vdW-DF2's lattice (a = 4.800, c = 6.586 Å), and is 7.6 Å thick, with its lowest 52% of atoms held and Si outermost. In rev-vdW-DF2 it had the lowest surface energy of 24 endings of 6 low-index faces that aren't polar, each in its smallest cell, at chemical potentials midway between those of the film's equilibria with its two neighbouring solids. In rev-vdW-DF2's tests of this slab with Cl, CO and an adatom, a finer k-mesh than the energies' moved an energy of adsorption by up to 0.009 eV (0.6%), a wider cell (where the site was the same) by 0.01 eV (0.7%), and more held layers by 0.06 eV (3.8%), where the percentages are of those energies' mean size.", "method": "Plane-wave PAW DFT in our DFT code. rev-vdW-DF2 made the structures and vibrations, from starts that learned potentials proposed, and r²SCAN+rVV10, optB88-vdW and RPBE are single points on those structures. optB88-vdW is close kin to rev-vdW-DF2, so their agreement shows little, and RPBE has no dispersion, so it binds large fragments too weakly. A star marks what is adsorbed. Each fragment is alone in its cell on a clean face, where a film that grows is crowded and rough. Energies are electronic, with no zero-point energy unless they say so. The slab is Ta27Si60, with its lowest 45 atoms held, in a cell of 1.53 nm² by 25 Å, with a dipole correction. Its k-mesh is 2×2 shifted for structures and 3×3 shifted for energies, which are extrapolated from a Gaussian smearing of 0.2 eV. Each energy had a search for lower electronic states. rev-vdW-DF2's also tested for a magnet, and the other methods have spin only where it found one. Wavenumbers are with the slab held still, so by the reduced mass the stretch of a bond to one of its atoms is too low, by up to about half where that atom is much the lighter. Reactants and products are each at their lowest found, and apart, from runs that aren't among those timed here. Atoms count as bonded within 1.22 times the sum of their covalent radii plus 0.1 Å, and hollows of different stacking aren't told apart.", "search": "The learned potential PET-MAD began 18 scans and 40 guesses with the bonds half made, and refined the lowest, which it also tried at 24 other places. Another learned potential climbed from 32 copies of the lowest tops. DFT tried 2 of the lowest paths, and a lower one may exist. Moves between sites and conformers are taken to be faster than the step. One calculator jumped between all these structures, which is the likely cause of any warning on its trajectory's energy.", "known_errors": ["Against 15 barriers of small molecules on Ru, Rh, Ir and NiAl, derived from measurements (three are those of functionals that match molecular beams, one of them RPBE), the mean absolute error was 0.41 eV (46% of the mean size) in rev-vdW-DF2, 0.50 (55%) in r²SCAN+rVV10, 0.35 (39%) in optB88-vdW and 0.16 (18%) in RPBE. On average rev-vdW-DF2 put the 7 from the gas 0.56 eV (77%) too low, the 5 splittings on the surface 0.29 eV (31%) too low and the 3 recombinations 0.28 eV (22%) too high. In rev-vdW-DF2, 29 differences between them of over 0.2 eV (0.87 on average) were 58% off, and 86% had the right sign. So rev-vdW-DF2 missed our pass mark (0.2 eV and 25%, with differences under 50% off and 85% right in sign). RPBE met it. Trends between faces are barely tested. No measured case had a halogen, a precursor or a large ligand, or was on Mo or a silicide.", "A random 162 steps were searched again on PET-MAD alone, about three times as hard and from another seed. In rev-vdW-DF2 its top was over 0.1 eV lower (about 14% of a typical barrier) in 24, and that much higher in 11. Only 10 of the lower ones were converged saddles that lead to the products, and those were at most 0.5 eV lower.", "As a test of the program alone, VASP made r²SCAN+rVV10 single points on the same structures for 1099 steps of smaller fragments without spin. Its barriers differed from our DFT code's by a mean 0.004 eV (0.6% of their mean size), and by at most 0.03."], "outcome": "The top is a saddle that was converged on DFT's forces, with a negative curvature along its mode. DFT relaxations from its two sides gave the structures before and after it. Those could stop at 0.05 eV/Å, so either may be a shelf and no true minimum.", "top_above_the_reactants_eV": {"rev-vdW-DF2": 0.04, "r²SCAN+rVV10": 0.08, "optB88-vdW": 0.07, "RPBE": 0.16, "range": "0.12 eV, of values near zero (0.04 eV without RPBE)"}, "reaction_energy_eV": {"rev-vdW-DF2": -0.94, "r²SCAN+rVV10": -1.15, "optB88-vdW": -0.8, "RPBE": -0.7, "range": "0.45 eV, 50% of their mean size (0.35 eV without RPBE)", "signs": "agree"}, "rates": {"about": "By transition-state theory, at kT/h over the highest in free energy of the top and the two sides, with no tunnelling, diffusion or count of equivalent paths. Where two fragments meet, a constant is per site, and is to be multiplied by both coverages. The adsorbate's atoms vibrate harmonically on a rigid slab, with imaginary modes and those under 50 cm⁻¹ raised to that, which understates the entropy of what is loosely bound.", "°C": [200, 300, 400], "forward": {"rev-vdW-DF2_zero_point_change_to_the_top_eV": 0.0, "rev-vdW-DF2_prefactor_over_the_top_at_300_°C_per_s": "2.0e+12", "log10_rate_constant_per_s": {"rev-vdW-DF2": [11.9, 12.0, 12.0], "r²SCAN+rVV10": [11.5, 11.7, 11.8], "optB88-vdW": [11.6, 11.7, 11.8], "RPBE": [10.7, 11.0, 11.2], "range": [1.2, 1.0, 0.8], "range_without_RPBE": [0.4, 0.3, 0.2]}}, "backward": {"rev-vdW-DF2_zero_point_change_to_the_top_eV": -0.17, "rev-vdW-DF2_prefactor_over_the_top_at_300_°C_per_s": "8.9e+12", "log10_rate_constant_per_s": {"rev-vdW-DF2": [4.3, 5.8, 6.9], "r²SCAN+rVV10": [1.7, 3.7, 5.1], "optB88-vdW": [5.5, 6.8, 7.7], "RPBE": [5.6, 6.9, 7.8], "range": [3.9, 3.2, 2.7], "range_without_RPBE": [3.8, 3.1, 2.6]}}}, "in_rev-vdW-DF2": {"apart": {"HI*": "no bond to the slab", "O*": "O to 1 Si and 2 Ta", "I*": "I to 1 Si and 2 Ta", "OH*": "O to 1 Si and 1 Ta"}, "along_the_path": {"before": {"eV_against_the_top_on_the_structures_mesh": -0.05, "parting_I1–H2_Å": 1.65, "forming_H2–O3_Å": 1.94, "bonded": "O to 1 Si and 2 Ta"}, "top": {"eV_against_the_top_on_the_structures_mesh": 0.0, "parting_I1–H2_Å": 1.77, "forming_H2–O3_Å": 1.44, "bonded": "O to 1 Si and 2 Ta"}, "after": {"eV_against_the_top_on_the_structures_mesh": -0.39, "parting_I1–H2_Å": 2.62, "forming_H2–O3_Å": 1.0, "bonded": "I to 1 Si; O to 1 Si and 2 Ta"}}, "at_the_top": {"bonds_to_the_slab_Å": {"O3–Si(s)": [1.8], "O3–Ta(s)": [2.18, 2.25]}, "own_bonds_Å": {"I1–H2": 1.77}, "bader_charge_e": -1.38, "bader_charges_e": {"I1": -0.23, "H2": 0.23, "O3": -1.38}, "work_function_eV": {"clean": 4.94, "with_it": 5.1}, "d_band_centre_of_the_bonded_atoms_when_clean_eV": 0.59, "largest_move_of_a_slab_atom_Å": 0.82, "wavenumbers_cm-1": "302i 19 36 121 309 426 708 777 957", "structure_Å": "I1 0.00 0.00 2.58; H2 0.71 -0.85 1.19; O3 0.95 -1.55 -0.03; Ta(s) -0.18 -0.41 -1.62; Ta(s) 2.80 -1.56 -1.19; Si(s) -0.34 -2.81 -0.14"}}, "notes_on_the_results": {"doubts": ["O* moves an atom of the slab by 0.77 Å, so it doesn't simply lie on the face as that was cut.", "I* moves an atom of the slab by 1.39 Å, so it doesn't simply lie on the face as that was cut.", "The top moves an atom of the slab by 0.82 Å, so it doesn't simply lie on the face as that was cut."]}, "run_times": ["a search for a fragment's poses with the learned potential PET-MAD (89 atoms): 207 s on 16 vCPUs (AMD EPYC).", "a search for a step's saddles with the learned potential PET-MAD (90 atoms): 2,375 s on 16 vCPUs (AMD EPYC).", "rev-vdW-DF2 search for a saddle and its ends in our DFT code, with the learned potential PET-MAD choosing the steps, 2 runs (90 atoms): 1,379 to 1,426 s each on 16 vCPUs (AMD EPYC, Intel Xeon).", "rev-vdW-DF2 relaxation of a slab in our DFT code (87 atoms): 36 s on 16 vCPUs (AMD EPYC).", "rev-vdW-DF2 single point on a slab in our DFT code, with a search for lower electronic states, 3 runs (87 to 90 atoms): 24 to 328 s each on 16 vCPUs (AMD EPYC).", "r²SCAN+rVV10 single point on a slab in our DFT code, with a search for lower electronic states, 2 runs (87 to 90 atoms): 135 to 702 s each on 16 vCPUs (AMD EPYC, Intel Xeon).", "optB88-vdW single point on a slab in our DFT code, with a search for lower electronic states, 2 runs (87 to 90 atoms): 43 to 168 s each on 16 vCPUs (AMD EPYC, Intel Xeon).", "RPBE single point on a slab in our DFT code, with a search for lower electronic states, 2 runs (87 to 90 atoms): 48 to 60 s each on 16 vCPUs (AMD EPYC).", "searches for saddles and their ends with a learned potential, and not DFT (90 atoms): 7 s on one shared H100.", "rev-vdW-DF2 force constants of an adsorbate by finite differences in our DFT code (90 atoms): 548 s on 16 vCPUs (AMD EPYC)."]}